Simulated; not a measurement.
{"formula": "CaMgGe2O6", "space_group": "C2/c", "property": "point defect", "of": {"defect": "Li on Mg's site"}, "method": {"name": "r²SCAN supercell at one k-point, searched from several starting structures in PBEsol, relaxed in VASP, given its energies by single points in our DFT code, corrected for its size, and set against HSE06's band edges", "program": "VASP 6.6.1 for the supercells' structures, with our DFT code for their energies, our DFT code for the band edges and the permittivity, and pydefect 0.10.1 for the correction", "known_error": "Twenty-four acceptors' levels were 0.26 eV from measured ones on average, and mostly too deep, and localised holes were up to 0.8 eV too deep; formation energies were 0.5 eV off for Schottky and Frenkel pairs, nearly all in halides, and a like calculation of neutral oxygen vacancies was 0.8 eV off. All those tests but the oxygen vacancies' had VASP's energies for the supercells, and not our DFT code's. The cells weren't relaxed again in our DFT code, which would usually change the energies only slightly. A capture's relaxation and emission peak are more sensitive to that."}, "notes": ["Charges from +3 to −1 were calculated, in a supercell of 80 atoms whose images lie 10.1 Å apart. There, at one mean-value k-point, away from Γ, VASP relaxed 18 defect structures with PBEsol, and then, with r²SCAN, the best at each charge that the defect held. A relaxation stops, often at its first step in the second functional, once it is predicted to gain under 4 meV more in the first or 8 meV in the second, and that gain is counted. One that runs out of steps may have up to 50 meV left. The size correction (after Kumagai and Oba) uses a static permittivity of 8.4 to 9.5 by axis.", "The remaining notes are on the crystal's structure and ground state.", "The gap in r²SCAN is typically 20 to 30% too narrow, by our tests."], "caution": "Some of these results are doubtful; see the notes after them.", "structure": {"cell": {"a": 10.124, "b": 8.95, "c": 5.432, "beta": 105.28}, "sites": [["Ca", "4e", 0, 0.1949, 0.25], ["Mg", "4e", 0, 0.5886, 0.25], ["Ge", "8f", 0.2156, 0.0991, 0.7727], ["O", "8f", 0.1081, 0.4089, 0.1333], ["O", "8f", 0.1355, 0.2633, 0.6591], ["O", "8f", 0.1411, 0.0286, 0.0144]], "relaxed_in": "r²SCAN", "starting_structure": "a calculated one from the Materials Cloud three-dimensional crystals database, as copied in the data set Massive Atomic Diversity"}, "values": {"host_band_gap_eV": 5.17, "stable_charges": null, "transition_levels": [{"charges": "+3/+2", "above_valence_band_eV": 0.42, "below_conduction_band_eV": 4.75}, {"charges": "+2/+1", "above_valence_band_eV": null, "below_conduction_band_eV": null}, {"charges": "+1/0", "above_valence_band_eV": null, "below_conduction_band_eV": null}, {"charges": "0/-1", "above_valence_band_eV": 1.51, "below_conduction_band_eV": 3.66, "kind": "hole localised at the defect"}], "formation_energy_with_fermi_level_at_valence_band_top_eV": {"+3": null, "+2": null, "+1": null, "0": 1.96, "-1": 3.47}, "formation_energy_with_fermi_level_in_mid_gap_eV": 0.88, "growth_for_these_energies": {"favours_the_defect": "most", "chemical_potentials_from_elements_at_0_K_eV": {"Li": -3.03, "Mg": -5.26}, "in_equilibrium_with": ["O₂ gas at 1000 K and 1 bar", "solid CaGe₂O₅ from the Materials Project", "solid CaGeO₃ from the Materials Project", "solid Li₂GeO₃ from the Materials Project"]}, "unpaired_electrons": {"+3": null, "+2": null, "+1": 0, "0": 1, "-1": 0}, "capture_of_a_carrier": {"charge_before": 0, "captures": "electron", "zero_phonon_line_eV": 3.66, "relaxation_energy_eV": 1.2, "mean_phonon_energy_meV": 61, "huang_rhys_factor": 19.6, "classical_barrier_to_nonradiative_capture_eV": 1.26, "emission_peak_if_radiative_eV": 2.46, "emission_width_at_300_K_eV": 0.7}}, "ground_state": {"method": "r²SCAN", "program": "our DFT code", "energy_above_hull_meV_per_atom": 0, "magnetic_order": "none"}, "notes_on_the_results": {"notes": ["Aligned by the mean electrostatic potential, HSE06's valence-band top lies 0.80 eV below r²SCAN's, and its conduction-band bottom 0.31 eV above r²SCAN's, whose gap is 4.07 eV with the supercell's settings. Unless it is said below, a deep level stays put while those edges move, so its depth changes by that edge's shift.", "The formation energies and levels are from single points in our DFT code with r²SCAN, at the same k-point, on the structures that VASP relaxed: the perfect cell's and the defect's at charges of +3, +2, +1, 0 and −1, and also as the trapped hole distorts it. The elements' energies are our DFT code's too, as the chemical potentials are. The structures, the spins, the orbitals that decide which states count and the relaxation that follows a capture are VASP's. So are r²SCAN's own gap and band edges above, and the energy by which the perfect crystal traps a carrier, which therefore compares only roughly with the energies here.", "At the level (0/−1) the hole is localised on a single O (one with 1 Ca, 1 Ge and 1 Li neighbours). Its energy is taken from the orbital that it empties, in the distorted cell with that orbital filled, since r²SCAN would spread it out, and moves with the valence-band top from r²SCAN to HSE06.", "At a charge of −1, it has 6 O at 2.09 to 2.19 Å, where Mg had 6 O at 2.06 to 2.13 Å. At a charge of +2, with one unpaired electron and 61% of the atoms' spin on one O, it has 4 O at 1.88 to 2.01 Å, where Mg had 6 O at 2.06 to 2.13 Å (of which 2 O are now 2.30 to 2.45 Å away), and lies 0.5 Å off the site, and one O atom has moved 1.7 Å off its site. At a charge of +3, it has 4 O at 1.84 to 1.96 Å, where Mg had 6 O at 2.06 to 2.13 Å (of which 2 O are now 2.42 to 2.46 Å away), and lies 0.6 Å off the site, and one O atom has moved 1.9 Å off its site. At a charge of 0 the defect has the localised hole. 81% of its orbital is on one O. The O's bond to Ge, of 1.72 Å, lengthens by 0.08 Å, its bond to Li, of 2.11 Å, lengthens by 0.30 Å, and its bond to Ca, of 2.34 Å, lengthens by 0.19 Å.", "At a charge of 0 the defect can capture an electron from the conduction-band bottom, which frees 3.66 eV. The atoms then move, by 2.6 amu^½ Å in mass-weighted distance, and give 1.20 eV to phonons, so the emission peaks at 2.46 eV. Of that relaxation, 0.38 eV is the correction for the cell's size, mostly for the ions' polarisation beyond it. The motion and its forces are only those within the cell. By the forces that set off that motion, the phonons' mean energy is 61 meV, and so the Huang–Rhys factor is 20. That makes the band 0.64 eV wide at half its height in the cold, and 0.70 eV at 300 K. The two states' parabolas cross 1.3 eV up, which is the classical barrier to capture without light. Any error in HSE06's gap passes into these energies. Stiff modes rule the phonons' mean energy, so the Huang–Rhys factor is a lower bound. In our tests in GaN, this method's emission peaks were 0.15 to 0.9 eV too low.", "Where this defect's charge is +3, +2 or +1, an atom has left its site, or a carrier lies some way off, so the defect has no clear centre. The size correction's point charge is then put at whichever of several places, among the defect's parts, makes the correction largest. One point charge describes so extended a defect only roughly, so those energies and their levels are less sure.", "The closed shell at a charge of +1 came out unstable beside a stable open one, from whose structure it wasn't started. So a lower form or spin of it may have been missed, and its energy and levels aren't settled. By this method a hole also traps itself in the perfect crystal, by 0.79 eV, so no more than the rest of its depth binds it to the defect.", "O₂ is taken as no richer than at 1000 K and 1 bar, and all else is at 0 K. With the Fermi level less than 1.70 eV below the conduction-band bottom its energy is below zero, so it would form until it had pushed the Fermi level back.", "The size correction reaches 1.6 eV, so the energy at a charge of +3 is less sure. The level (+3/+2) lies inside r²SCAN's own valence band, and would leave the gap if it moved with that edge to HSE06's. By this method, the last hole at a charge of +3 is bound hardly more deeply, if at all, than one that traps itself in the perfect crystal, which gains 0.79 eV with its self-interaction avoided. So it may belong or pass to the host, and that charge may not be stable. Its structure at a charge of +1 isn't described here, and may differ by bonds that are broken or made. This Li has no valence electron left to give once the defect's charge is −1, so at +3 the further holes are on the host's atoms, some of which may have formed a new bond. Only the nearest neighbours are listed, so longer bonds may be left out. HSE06 often makes so wide a gap too narrow, by a few tenths of an eV or, in the widest, by over 2 eV, so levels may lie further from one edge or both than is given, and one just inside the true gap may be missed. The edges' error also passes into the formation energies of charged states, and of those with a shallow or localised carrier.", "With two or more holes, this defect may have a lower structure than the search found, since two O atoms can then bond, and not every pair was tried. So the values that this is likeliest to change aren't given, and the others are for the structures that were found.", "At one or more charges, the potentials at the distant atoms, on which the correction for the supercell's size is aligned, disagree among themselves. So that correction is unusually uncertain there, and the values that it's likeliest to spoil aren't given."]}, "run_times": {"this_property": ["Our DFT code, r²SCAN single point, 8 runs: from 13 s (20 atoms, 48 k-points) to 1.7 min (80 atoms, 1 k-point, spin-polarised) on 4 vCPUs, summing to 7.9 min.", "Our DFT code, HSE06 single point with band energies (20 atoms, 30 k-points, bands at 1 k-point): 58 s on 16 vCPUs (AMD EPYC).", "Our DFT code, r²SCAN single point with band energies, 2 runs (20 atoms, 90 k-points): 15 s (bands at 14 k-points) and 18 s (bands at 4 k-points) on 4 vCPUs.", "Our DFT code, r²SCAN DFPT Γ-point phonons, permittivity and Born charges with their ground state (20 atoms, 48 k-points, further k-points of its own for the field's response): 53 s on 16 vCPUs (Intel Xeon).", "pydefect, finite-size charge corrections, 27 runs: 1 to 3 s each on 4 vCPUs, summing to 54 s.", "Its runs, timed or not, include those on the perfect crystal, and any on an element, but not those behind its hull of competing phases."]}}